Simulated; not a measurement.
{"material": "amorphous Ti₀.₇Nd₀.₃O₁.₈₅ on GaN", "family": "amorphous insulators on GaN and silicon carbide", "design": {"channel": "GaN", "host": "Ti", "guest": "Nd", "share": 0.3, "nitrogen": 0}, "what": "one cell of amorphous Ti₀.₇Nd₀.₃O₁.₈₅", "formula": "Nd10Ti24O63", "method": "Quenched from the melt with the learned potential PET-MAD, which also gave the vibrations, and relaxed with its cell in r²SCAN (our DFT code). The gap with vibrations is from one snapshot, so its difference from the gap at rest is noisy. A gap is at Γ. It passes over one filled level for every 20 anions, and up to as many empty ones that are spread over fewer than ten atoms. Our DFT code is version 0.2.0, and VASP is version 6.6.1, in our patched build r10. PET-MAD gives forces in two ways, as the gradient of its energy and by a quicker direct prediction, which needn't agree with it. This cell was quenched with the gradient, and the glasses in the method's own check against measurements with the direct forces. The optical permittivity is from r²SCAN in VASP.", "check_against_measurements": {"summary": "Barriers for holes were compared with 18 photoemission values from three groups, mostly of simple oxides on GaN. A change of insulator within one group's values was 0.63 eV off, against 1.03 eV for predicting no change, but among the metal oxides alone it was hardly better than predicting no change. Barriers for electrons failed the same check (1.6 eV off, no better than no change), and oxynitrides, the interface's own dipole and the other properties are unchecked.", "properties": {"barrier for holes": {"bar": "missed, with an error in a change of 0.63 eV, where 0.5 was allowed and predicting no change gives 1.03", "least_change_taken_as_resolved": "0.65 eV"}}, "failed": {"barrier for electrons": "an error in a change of 1.63 eV, against a bar of 0.50 and 1.60 for predicting no change"}}, "known_limit": "Against 12 measured cases on GaN and SiC, ten of this method's conduction edges were within about 0.8 eV, as often high as low. MgO's was about 3 eV too low, and that of an oxide of Al and Ti 1.5 eV too high. So a change in the barrier for electrons between insulators was no better than predicting none. Where our DFT code holds a lanthanide's 4f shell in the core, it uses pslibrary's PAW files with an added f projector. That projector was set by agreement with VASP, so a repeat in VASP isn't wholly independent.", "caveats": ["The learned potential treated Nd as La. DFT has Nd with its 4f shell in the core, so the edges leave out any 4f levels.", "By our own rule, a cell is partly crystallised if its cations' strongest Bragg peak is over half a perfect crystal's. Glassy ones have 0.15 to 0.4 of it, and some lie between.", "The hybrid's gaps of these glasses can miss those of real films by about 2 eV either way. Silica's is 9.9 eV against a measured 8.9 (Afanas'ev and Stesmans, 2000), and MgO's barriers on GaN are 2.3 eV for holes and 0.1 for electrons, against a measured 1.2 and 2.8 (Supardan and colleagues, 2019)."], "quench_ps": 13.8, "partly_crystallised": false, "density_g_cm3": 4.601, "optical_permittivity_zz": 4.503, "gap_ev": {"r2scan": 3.452, "hse06": 4.647, "dielectric_dependent_pbe0": 5.147, "dielectric_dependent_pbe0_with_vibrations": 4.897}, "cations": {"Nd": {"anions_around": 7.5, "median_bond_angstrom": 2.469}, "Ti": {"anions_around": 5.375, "median_bond_angstrom": 1.923}}, "largest_force_left_ev_angstrom": 0.047, "structure_from_learned_potential": {"lattice_angstrom": [[11.031, 0.0, 0.0], [0.0, 11.031, 0.0], [0.0, 0.0, 11.031]], "sites_fractional": [["O", 0.3736, 0.5146, 0.9578], ["O", 0.245, 0.9411, 0.4892], ["O", 0.3923, 0.2911, 0.0585], ["O", 0.577, 0.2938, 0.2512], ["Nd", 0.5217, 0.4701, 0.1308], ["O", 0.5733, 0.7443, 0.7753], ["O", 0.6948, 0.9883, 0.643], ["Nd", 0.121, 0.9974, 0.1011], ["Ti", 0.6879, 0.1462, 0.2246], ["O", 0.9938, 0.8374, 0.4724], ["O", 0.81, 0.0359, 0.2811], ["Nd", 0.3934, 0.9476, 0.317], ["O", 0.3368, 0.2147, 0.6203], ["O", 0.9488, 0.1517, 0.7668], ["O", 0.6445, 0.6734, 0.5339], ["Nd", 0.7871, 0.1893, 0.6236], ["O", 0.2654, 0.3602, 0.3022], ["O", 0.6084, 0.3072, 0.6216], ["Ti", 0.9253, 0.1414, 0.3486], ["Ti", 0.7236, 0.6056, 0.4068], ["O", 0.843, 0.2635, 0.2575], ["O", 0.0697, 0.9621, 0.6511], ["Ti", 0.8455, 0.1759, 0.9378], ["O", 0.6556, 0.9294, 0.8901], ["Ti", 0.4715, 0.6064, 0.8493], ["Ti", 0.593, 0.3069, 0.4165], ["Ti", 0.3017, 0.2167, 0.1858], ["O", 0.921, 0.3047, 0.9767], ["Nd", 0.0034, 0.693, 0.2842], ["O", 0.9419, 0.035, 0.9683], ["O", 0.7133, 0.2111, 0.8284], ["O", 0.2177, 0.8277, 0.234], ["O", 0.5575, 0.6556, 0.9888], ["Nd", 0.0725, 0.4131, 0.069], ["Ti", 0.0807, 0.7232, 0.9746], ["Ti", 0.8966, 0.5755, 0.7924], ["Ti", 0.4433, 0.3334, 0.6518], ["O", 0.6114, 0.6037, 0.2701], ["Ti", 0.2781, 0.2619, 0.4529], ["O", 0.7838, 0.7399, 0.3229], ["O", 0.9083, 0.0644, 0.4953], ["Ti", 0.4923, 0.6878, 0.6058], ["Ti", 0.0216, 0.7863, 0.6332], ["Ti", 0.2903, 0.7209, 0.1378], ["Ti", 0.6106, 0.7668, 0.2208], ["O", 0.3479, 0.1544, 0.3466], ["O", 0.1705, 0.0353, 0.8645], ["O", 0.6661, 0.1615, 0.4254], ["O", 0.6383, 0.4144, 0.962], ["O", 0.4518, 0.0007, 0.7923], ["O", 0.2406, 0.7914, 0.9851], ["O", 0.1659, 0.7168, 0.6248], ["O", 0.1473, 0.2156, 0.1436], ["O", 0.9019, 0.6798, 0.6615], ["O", 0.4407, 0.3597, 0.4719], ["Ti", 0.2923, 0.5221, 0.3762], ["Nd", 0.5271, 0.0984, 0.9798], ["O", 0.9394, 0.2938, 0.4642], ["O", 0.1914, 0.3136, 0.8983], ["Ti", 0.0228, 0.0016, 0.8219], ["O", 0.8078, 0.4377, 0.7594], ["O", 0.7103, 0.4261, 0.4041], ["O", 0.1471, 0.6208, 0.1071], ["O", 0.0106, 0.5738, 0.9175], ["O", 0.5452, 0.5056, 0.7416], ["O", 0.3817, 0.6059, 0.5113], ["O", 0.1621, 0.6046, 0.3848], ["O", 0.7099, 0.8087, 0.0961], ["O", 0.561, 0.0545, 0.1915], ["O", 0.001, 0.8072, 0.0829], ["O", 0.7972, 0.673, 0.8805], ["O", 0.0594, 0.0442, 0.312], ["O", 0.1446, 0.1711, 0.5022], ["O", 0.9663, 0.4783, 0.2346], ["O", 0.0388, 0.8215, 0.8216], ["O", 0.5841, 0.8652, 0.3493], ["Nd", 0.1183, 0.2865, 0.6966], ["Ti", 0.5805, 0.9163, 0.7372], ["O", 0.2187, 0.4195, 0.5256], ["O", 0.3552, 0.5795, 0.2305], ["O", 0.7223, 0.1569, 0.0593], ["Ti", 0.3443, 0.3593, 0.9016], ["O", 0.4737, 0.2798, 0.8222], ["Ti", 0.6783, 0.7655, 0.9412], ["Ti", 0.2255, 0.551, 0.6415], ["Ti", 0.6566, 0.3764, 0.8126], ["Nd", 0.7624, 0.9074, 0.4536], ["O", 0.3267, 0.0599, 0.128], ["O", 0.4502, 0.7919, 0.1661], ["O", 0.3575, 0.67, 0.7407], ["O", 0.0864, 0.5004, 0.704], ["Nd", 0.2808, 0.8935, 0.7172], ["O", 0.3187, 0.4302, 0.7336], ["O", 0.8821, 0.5618, 0.432], ["Ti", 0.0974, 0.9991, 0.4795], ["Ti", 0.8826, 0.4033, 0.3574], ["O", 0.468, 0.8481, 0.597]]}, "structure_after_r2scan": {"lattice_angstrom": [[11.152, -0.003, 0.179], [-0.003, 10.831, 0.232], [0.179, 0.232, 10.761]], "sites_fractional": [["O", 0.3761, 0.5365, 0.9617], ["O", 0.2535, 0.9359, 0.4891], ["O", 0.3951, 0.2975, 0.0516], ["O", 0.5918, 0.305, 0.2455], ["Nd", 0.5185, 0.4681, 0.1266], ["O", 0.6166, 0.7459, 0.7901], ["O", 0.7026, 0.9866, 0.6442], ["Nd", 0.1275, 0.9864, 0.0886], ["Ti", 0.6685, 0.1445, 0.2218], ["O", 0.0241, 0.8217, 0.4823], ["O", 0.7868, 0.0207, 0.2641], ["Nd", 0.3812, 0.9375, 0.3], ["O", 0.3402, 0.2025, 0.6098], ["O", 0.9319, 0.1494, 0.7621], ["O", 0.6526, 0.6821, 0.5252], ["Nd", 0.7809, 0.1847, 0.6142], ["O", 0.2661, 0.358, 0.2938], ["O", 0.5955, 0.3127, 0.6122], ["Ti", 0.9165, 0.098, 0.3214], ["Ti", 0.7375, 0.6092, 0.402], ["O", 0.8801, 0.257, 0.2888], ["O", 0.0684, 0.9641, 0.6518], ["Ti", 0.8394, 0.1832, 0.9317], ["O", 0.6657, 0.9434, 0.8972], ["Ti", 0.5025, 0.6155, 0.8596], ["Ti", 0.5986, 0.3132, 0.4176], ["Ti", 0.2967, 0.2111, 0.1716], ["O", 0.9116, 0.3173, 0.9625], ["Nd", 0.0215, 0.6859, 0.3067], ["O", 0.9433, 0.0482, 0.9786], ["O", 0.6998, 0.221, 0.8229], ["O", 0.2131, 0.8138, 0.2343], ["O", 0.5737, 0.6682, 0.0138], ["Nd", 0.0583, 0.4027, 0.0782], ["Ti", 0.0699, 0.7159, 0.9826], ["Ti", 0.8954, 0.5687, 0.8017], ["Ti", 0.4221, 0.3404, 0.6377], ["O", 0.6264, 0.5955, 0.2635], ["Ti", 0.2722, 0.244, 0.4461], ["O", 0.8095, 0.7461, 0.3364], ["O", 0.8957, 0.0497, 0.4805], ["Ti", 0.4988, 0.6789, 0.6065], ["Ti", 0.0267, 0.7882, 0.6526], ["Ti", 0.2848, 0.7161, 0.1249], ["Ti", 0.5863, 0.753, 0.1953], ["O", 0.3451, 0.1446, 0.3321], ["O", 0.1646, 0.0403, 0.8567], ["O", 0.6529, 0.1544, 0.4219], ["O", 0.6016, 0.4503, 0.9279], ["O", 0.4554, 0.9976, 0.8032], ["O", 0.2213, 0.8, 0.9802], ["O", 0.1739, 0.7174, 0.6665], ["O", 0.1419, 0.2084, 0.1374], ["O", 0.8992, 0.6878, 0.6781], ["O", 0.44, 0.373, 0.4496], ["Ti", 0.3087, 0.5058, 0.38], ["Nd", 0.5268, 0.1138, 0.9628], ["O", 0.9446, 0.3142, 0.5384], ["O", 0.1858, 0.3358, 0.9022], ["Ti", 0.016, 0.0044, 0.8251], ["O", 0.7945, 0.446, 0.7497], ["O", 0.7296, 0.4155, 0.4137], ["O", 0.1496, 0.6076, 0.1087], ["O", 0.0186, 0.5631, 0.9174], ["O", 0.5438, 0.5288, 0.7124], ["O", 0.3916, 0.6057, 0.5141], ["O", 0.1794, 0.5962, 0.4344], ["O", 0.711, 0.8213, 0.1105], ["O", 0.5445, 0.0599, 0.184], ["O", 0.9972, 0.795, 0.1015], ["O", 0.812, 0.6613, 0.913], ["O", 0.0631, 0.0133, 0.3007], ["O", 0.1359, 0.1623, 0.4935], ["O", 0.0002, 0.4712, 0.2693], ["O", 0.0152, 0.8289, 0.8396], ["O", 0.5602, 0.8427, 0.3331], ["Nd", 0.0958, 0.2824, 0.6857], ["Ti", 0.5886, 0.9144, 0.7448], ["O", 0.2251, 0.3939, 0.5276], ["O", 0.363, 0.5812, 0.2349], ["O", 0.7162, 0.174, 0.0576], ["Ti", 0.3346, 0.3847, 0.8945], ["O", 0.4557, 0.291, 0.8092], ["Ti", 0.6995, 0.7754, 0.9504], ["Ti", 0.2003, 0.5515, 0.6162], ["Ti", 0.6435, 0.3873, 0.7827], ["Nd", 0.7168, 0.901, 0.4483], ["O", 0.3232, 0.0555, 0.1101], ["O", 0.4331, 0.8009, 0.1376], ["O", 0.3965, 0.7024, 0.7631], ["O", 0.0657, 0.494, 0.6856], ["Nd", 0.2968, 0.9007, 0.7123], ["O", 0.312, 0.4519, 0.7225], ["O", 0.8903, 0.5604, 0.4511], ["Ti", 0.1023, 0.9835, 0.4736], ["Ti", 0.9065, 0.3987, 0.3968], ["O", 0.4916, 0.8547, 0.6015]]}, "run_times": ["r²SCAN and HSE06 on the channel's crystal in our DFT code (4 atoms): 11 s on 16 vCPUs (Intel Xeon).", "melt and quench of the insulator on the channel with PET-MAD, 10 runs (291 atoms): 588 to 1,974 s each on 16 vCPUs (AMD EPYC, Intel Xeon).", "r²SCAN relaxation of the stack in our DFT code, 10 runs (381 atoms): 608 to 1,703 s each on 16 vCPUs (Intel Xeon).", "melt, quench and vibrations of the glass with PET-MAD, on its energy's gradient, 6 runs (97 atoms): 2,768 to 2,967 s each on 4 vCPUs (AMD EPYC).", "r²SCAN relaxation of the glass in our DFT code, 6 runs (97 atoms): 159 to 588 s each on 16 vCPUs (AMD EPYC).", "levels of the glass in our DFT code, once with HSE06 and twice with dielectric-dependent PBE0, 6 runs (97 atoms): 223 to 446 s each on 16 vCPUs (AMD EPYC)."]}